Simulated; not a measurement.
{"formula": "Ce2Ru2Sn", "space_group": "Cmmm", "property": "Bader charges", "method": {"name": "r²SCAN, with Bader's analysis of the density", "program": "our DFT code", "known_error": "In our tests on over 100 crystals, our DFT code's and VASP's mean charges of an element differed by 0.01 e in the median, and by about 0.3 e at most, in perchlorates, where our DFT code's match a calculation with all the electrons."}, "notes": ["A Bader charge is not an oxidation state: in a salt it's usually smaller, and in an alloy it also counts how the atoms share the space.", "Our own script averages the atoms' charges, and gives any maximum of the density on a bond between two like atoms of a non-metal or metalloid to those atoms.", "Electrons between the atoms, as in an electride, count as an atom's unless the density has a maximum there.", "The values leave out spin–orbit coupling.", "The remaining notes are on the crystal's structure and ground state.", "r²SCAN leaves the 4f electron of trivalent Ce at the Fermi level, which can make an insulator a metal. A partly filled 4f shell has several states in r²SCAN, and a calculation can end in one that is up to 0.1 eV per atom above the lowest."], "values": {"mean_charges_e": {"Ce": 1.21, "Ru": -0.97, "Sn": -0.48}, "mean_basin_volumes_Å3": {"Ce": 19.7, "Ru": 20.4, "Sn": 29.9}}, "structure": {"cell": {"a": 3.808, "b": 15.45, "c": 3.742}, "sites": [["Ce", "4i", 0, 0.1457, 0], ["Ru", "4j", 0, 0.3244, 0.5], ["Sn", "2c", 0.5, 0, 0.5]], "relaxed_in": "r²SCAN", "starting_structure": "a calculated one from the Alexandria database"}, "ground_state": {"method": "r²SCAN", "program": "our DFT code", "energy_above_hull_meV_per_atom": 64, "magnetic_order": "none"}, "run_times": {"this_property": ["Our DFT code, r²SCAN single point with Bader charges (5 atoms, 800 k-points): 86 s on 4 vCPUs (Intel Xeon)."]}}